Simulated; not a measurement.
{"formula": "CuGeAsS", "space_group": "R3m", "property": "point defect", "of": {"defect": "Cr on Cu's site"}, "method": {"name": "r²SCAN supercell at one k-point, searched from several starting structures in PBEsol, corrected for its size, and set against HSE06's band edges", "program": "VASP 6.6.1, with our DFT code for the band edges and the permittivity, and pydefect 0.10.1 for the correction", "known_error": "Twenty-nine levels of Ti to Cu, nearly all in tetrahedral semiconductors, were 0.2 eV from measured ones on average, but both in gaps of over 3.5 eV were 0.8 too high; formation energies were 0.5 eV off for Schottky and Frenkel pairs, nearly all in halides, and a like calculation of neutral oxygen vacancies was 0.8 eV off; those tests had no host whose gap r²SCAN closes."}, "notes": ["Charges from +3 to −3 were calculated, in a supercell of 48 atoms whose images lie 10.2 Å apart. There, at one mean-value k-point, away from Γ, VASP relaxed 37 defect structures with PBEsol, and then, with r²SCAN, the best at each charge that the defect held. A relaxation stops, often at its first step in the second functional, once it is predicted to gain under 4 meV more in the first or 8 meV in the second, and that gain is counted. One that runs out of steps may have up to 50 meV left. The size correction (after Kumagai and Oba) uses a static permittivity of 11.7 to 11.8 by axis, from our DFT code's perturbation theory with r²SCAN. That functional gives this crystal next to no gap, so the permittivity is a rough one, from a coarse k-mesh that avoids the points of high symmetry, and with the response to a field in HSE06.", "Where Cr has a partly filled d or f shell, its levels are less sure, since r²SCAN misplaces such a shell.", "Only the nearest neighbours are listed, so longer bonds may be left out.", "The remaining notes are on the crystal's structure and ground state.", "r²SCAN puts Cu's and Ag's filled d levels too high, so such a compound's gap is typically 0.6 to 1.1 eV too narrow, and can close."], "caution": "Some of these results are doubtful; see the notes after them.", "structure": {"cell": {"a": 3.843, "c": 18.811}, "sites": [["Cu", "3a", 0, 0, 0], ["Ge", "3a", 0, 0, 0.4823], ["As", "3a", 0, 0, 0.8728], ["S", "3a", 0, 0, 0.3642]], "relaxed_in": "r²SCAN", "starting_structure": "a calculated one from the Alexandria database"}, "values": {"host_band_gap_eV": 0.39, "stable_charges": [1, 0], "further_charges_may_be_stable": true, "transition_levels": [{"charges": "+1/0", "above_valence_band_eV": null, "below_conduction_band_eV": null}], "formation_energy_with_fermi_level_at_valence_band_top_eV": {"+1": 1.07, "0": null}, "formation_energy_with_fermi_level_in_mid_gap_eV": 1.26, "growth_for_these_energies": {"favours_the_defect": "most", "chemical_potentials_from_elements_at_0_K_eV": {"Cr": -1.28, "Cu": -0.02}, "in_equilibrium_with": ["elemental Ge", "solid GeAs from the Materials Project", "solid CuGe₂As₃ from Alexandria", "solid Cu₃Cr₈GeS₁₆ (structure by analogy)"]}, "unpaired_electrons": {"+1": 4}}, "ground_state": {"method": "r²SCAN", "program": "our DFT code", "energy_above_hull_meV_per_atom": 0, "magnetic_order": "none"}, "notes_on_the_results": {"notes": ["Aligned by the mean electrostatic potential, HSE06's valence-band top lies 0.51 eV below r²SCAN's, and its conduction-band bottom 0.10 eV below r²SCAN's, whose bands overlap by 0.02 eV with the supercell's settings. Since its bands meet or nearly do, r²SCAN's edges needn't be the same states as HSE06's, so whatever rests on them is rough. Unless it is said below, a deep level stays put while those edges move, so its depth changes by that edge's shift.", "The level (+1/0) isn't given: a further electron may well be held like the one before it, but this method can't show how deeply. It isn't known whether the defect can turn negative.", "At a charge of +1, with four unpaired electrons and 89% of the atoms' spin on one Cr, it has 3 S at 2.36 Å and 1 As at 2.59 Å, where Cu had 3 S at 2.29 Å and 1 As at 2.39 Å.", "These further numbers aren't settled. By r²SCAN's own states, at +3, +2, +1, 0, −1, −2 and −3, (+1/0) lies 0.13 eV inside the conduction band.", "These numbers aren't settled, and are only for information. With the Fermi level at the valence-band top, the formation energy came out at 2.26 eV at a charge of +2 and 1.44 eV or less at 0. A bound isn't a run's energy, but that of the next charge with a weakly bound carrier added.", "With the Fermi level at the valence-band top, the formation energy is 5.57 eV at a charge of −3. By these runs that charge is never stable, and in a larger cell the defect may not keep it."]}, "run_times": {"this_property": ["Our DFT code, r²SCAN single point, 2 runs (4 atoms): 3 s (108 k-points) and 12 s (2,916 k-points) on 4 vCPUs (AMD EPYC).", "Our DFT code, HSE06 single point with band energies, 3 runs (4 atoms, 196 k-points): from 29 s to 47 s (both of those: bands at 3 k-points) on 16 vCPUs (AMD EPYC), summing to 1.9 min.", "Our DFT code, HSE06 single point (4 atoms, 196 k-points): 29 s on 16 vCPUs (AMD EPYC).", "Our DFT code, r²SCAN single point with band energies (4 atoms, 256 k-points, bands at 4 k-points): 7 s on 4 vCPUs (AMD EPYC).", "Our DFT code, r²SCAN DFPT permittivity and Born charges with their ground state, stopped by an error (4 atoms, 108 k-points): 5 s on 16 vCPUs (AMD EPYC).", "Our DFT code, HSE06 DFPT permittivity and Born charges with their ground state (4 atoms, 108 k-points): 8.4 min on 16 vCPUs (AMD EPYC).", "Our DFT code, r²SCAN DFPT Γ-point phonons with their ground state (4 atoms, 108 k-points): 3.8 min on 4 vCPUs (AMD EPYC).", "pydefect, finite-size charge corrections, 39 runs: 1 to 3 s each on 4 vCPUs (AMD EPYC), summing to 73 s.", "Its runs, timed or not, include those on the perfect crystal, and any on an element, but not those behind its hull of competing phases."]}}